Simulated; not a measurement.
{"material": "amorphous Si₀.₈Be₀.₂O₁.₈ on GaAs", "family": "amorphous insulators on silicon, germanium and other cubic channels", "design": {"channel": "GaAs", "host": "Si", "guest": "Be", "share": 0.2, "nitrogen": 0}, "what": "one cell of amorphous Si₀.₈Be₀.₂O₁.₈", "formula": "Be9O81Si36", "method": "Quenched from the melt with the learned potential PET-MAD, which also gave the vibrations, and relaxed with its cell in r²SCAN (our DFT code). The gap with vibrations is from one snapshot, so its difference from the gap at rest is noisy. A gap is at Γ. It passes over one filled level for every 20 anions, and up to as many empty ones that are spread over fewer than ten atoms. The optical permittivity is from r²SCAN in VASP.", "check_against_measurements": {"summary": "This method failed its check, against internal photoemission from one group on 12 channels and photoemission from seven groups on silicon. Between channels, a change in the insulator's conduction edge over the channel's valence edge was 0.68 eV off (root mean square), where 0.5 was allowed and predicting no change gives 0.70. A change of insulator was 0.69 eV off for electrons, against 0.64, and 0.87 for holes, against 0.92. Without silica, both were about twice as far off as predicting no change. Against internal photoemission, the conduction edges of insulators other than silica lay 0.5 eV too low on silicon, on average, and 0.5 eV too high on germanium. Barriers for holes were 0.7 eV too high on average, and Al₂O₃'s and HfO₂'s on silicon 0.9 to 2.3 eV too high. Nine of the alloy channels weren't compared, SiGe among them. The channel's gap, which the barrier for electrons subtracts, is unchecked, as are the density, the permittivity and the bonds.", "properties": {}}, "caveats": ["By our own rule, a cell is partly crystallised if its cations' strongest Bragg peak is over half a perfect crystal's. Glassy ones have 0.15 to 0.4 of it, and some lie between.", "The hybrid's gaps of these glasses can miss those of real films by about 2 eV either way. Silica's is 9.9 eV against a measured 8.9 (Afanas'ev and Stesmans, 2000)."], "quench_ps": 14.4, "partly_crystallised": false, "density_g_cm3": 2.31, "optical_permittivity_zz": 2.218, "gap_ev": {"r2scan": 5.772, "hse06": 6.89, "dielectric_dependent_pbe0": 9.729, "dielectric_dependent_pbe0_with_vibrations": 9.364}, "cations": {"Be": {"anions_around": 3.333, "median_bond_angstrom": 1.594}, "Si": {"anions_around": 4.0, "median_bond_angstrom": 1.619}}, "largest_force_left_ev_angstrom": 0.031, "structure_from_learned_potential": {"lattice_angstrom": [[11.973, 0.0, 0.0], [0.0, 11.973, 0.0], [0.0, 0.0, 11.973]], "sites_fractional": [["Be", 0.075, 0.8765, 0.4691], ["Si", 0.1267, 0.6796, 0.0635], ["O", 0.3823, 0.295, 0.5649], ["O", 0.3241, 0.3452, 0.9883], ["Si", 0.1437, 0.6962, 0.6276], ["Be", 0.0004, 0.3645, 0.3693], ["O", 0.6323, 0.8378, 0.5479], ["Si", 0.7334, 0.6384, 0.9657], ["O", 0.4685, 0.1585, 0.4191], ["O", 0.7686, 0.9272, 0.3989], ["O", 0.2887, 0.5178, 0.8483], ["O", 0.2695, 0.7431, 0.3256], ["Si", 0.0507, 0.0685, 0.6141], ["O", 0.9219, 0.4685, 0.1593], ["Be", 0.8471, 0.0691, 0.7202], ["O", 0.5572, 0.2296, 0.6887], ["Be", 0.2531, 0.0037, 0.7063], ["O", 0.2733, 0.996, 0.0741], ["Si", 0.3579, 0.8461, 0.3338], ["O", 0.4945, 0.4629, 0.9095], ["O", 0.3256, 0.5445, 0.3672], ["O", 0.4597, 0.807, 0.4125], ["Si", 0.5742, 0.5097, 0.527], ["O", 0.0633, 0.8516, 0.3481], ["O", 0.7249, 0.8937, 0.1767], ["O", 0.9255, 0.8313, 0.185], ["O", 0.413, 0.107, 0.2151], ["O", 0.3042, 0.9171, 0.7827], ["Si", 0.4043, 0.8343, 0.7592], ["O", 0.5804, 0.2523, 0.2578], ["O", 0.8074, 0.0829, 0.2517], ["Si", 0.9602, 0.1019, 0.9371], ["O", 0.8697, 0.3649, 0.3508], ["O", 0.5907, 0.1219, 0.8778], ["O", 0.1464, 0.2939, 0.8862], ["Be", 0.8162, 0.4211, 0.4772], ["Si", 0.2718, 0.6518, 0.8536], ["O", 0.8691, 0.8419, 0.9781], ["O", 0.0435, 0.3969, 0.4954], ["Si", 0.5858, 0.3707, 0.1919], ["O", 0.7561, 0.1505, 0.7312], ["O", 0.8884, 0.0226, 0.848], ["Si", 0.4116, 0.4463, 0.3378], ["Si", 0.6355, 0.847, 0.8631], ["Si", 0.0604, 0.4596, 0.1712], ["O", 0.0128, 0.1894, 0.5658], ["O", 0.9347, 0.0019, 0.6452], ["Si", 0.5181, 0.1377, 0.2955], ["O", 0.0274, 0.3496, 0.7125], ["Si", 0.7976, 0.1458, 0.1331], ["O", 0.7447, 0.7103, 0.4105], ["Si", 0.7535, 0.8213, 0.4848], ["O", 0.6768, 0.1195, 0.0789], ["O", 0.2484, 0.1625, 0.441], ["O", 0.429, 0.804, 0.6295], ["O", 0.8498, 0.3441, 0.5724], ["O", 0.0736, 0.8097, 0.5892], ["O", 0.5129, 0.448, 0.4251], ["Si", 0.361, 0.237, 0.4462], ["O", 0.6431, 0.7185, 0.9045], ["Be", 0.9487, 0.847, 0.6468], ["O", 0.9494, 0.2196, 0.8758], ["O", 0.1223, 0.3957, 0.0714], ["O", 0.7018, 0.4358, 0.2269], ["Si", 0.0229, 0.3312, 0.8455], ["Be", 0.9421, 0.7293, 0.8999], ["O", 0.4842, 0.0102, 0.0391], ["Si", 0.0518, 0.8713, 0.217], ["Si", 0.8588, 0.8906, 0.8503], ["O", 0.667, 0.3247, 0.8544], ["O", 0.2457, 0.6788, 0.5375], ["O", 0.898, 0.5461, 0.4619], ["O", 0.9518, 0.8128, 0.7909], ["O", 0.0798, 0.0467, 0.9635], ["O", 0.2873, 0.9509, 0.3826], ["O", 0.0228, 0.6588, 0.9746], ["O", 0.5225, 0.8817, 0.8064], ["O", 0.6008, 0.0312, 0.2984], ["O", 0.3858, 0.338, 0.7725], ["O", 0.3857, 0.7167, 0.8268], ["O", 0.1815, 0.6906, 0.7569], ["O", 0.1092, 0.0043, 0.5013], ["O", 0.5369, 0.6381, 0.5363], ["Si", 0.2485, 0.0334, 0.481], ["O", 0.7638, 0.6951, 0.087], ["Si", 0.1543, 0.0572, 0.0785], ["Si", 0.7252, 0.9795, 0.2846], ["Si", 0.8291, 0.3889, 0.2213], ["O", 0.1108, 0.592, 0.3991], ["O", 0.972, 0.4384, 0.9026], ["O", 0.3128, 0.0166, 0.5934], ["Si", 0.6021, 0.0501, 0.9903], ["Si", 0.2389, 0.6394, 0.4058], ["O", 0.0821, 0.0009, 0.1801], ["O", 0.5906, 0.3413, 0.061], ["O", 0.8487, 0.6321, 0.8922], ["O", 0.7071, 0.5012, 0.4952], ["O", 0.3455, 0.3297, 0.3493], ["O", 0.0585, 0.5903, 0.6117], ["O", 0.6643, 0.932, 0.965], ["O", 0.8539, 0.8132, 0.5716], ["O", 0.8909, 0.0952, 0.0509], ["Si", 0.4667, 0.3262, 0.665], ["Si", 0.3927, 0.9981, 0.1362], ["O", 0.476, 0.4477, 0.2176], ["O", 0.1263, 0.7968, 0.1294], ["Si", 0.5154, 0.7725, 0.5321], ["O", 0.1127, 0.5846, 0.1588], ["Si", 0.3711, 0.4158, 0.8809], ["O", 0.0825, 0.3923, 0.2832], ["Si", 0.0278, 0.5385, 0.4917], ["Si", 0.6479, 0.2058, 0.7862], ["Si", 0.197, 0.303, 0.0113], ["Be", 0.7818, 0.6029, 0.4542], ["O", 0.1832, 0.1903, 0.0858], ["O", 0.5359, 0.4412, 0.6377], ["O", 0.4023, 0.8848, 0.2115], ["O", 0.7442, 0.8722, 0.7837], ["O", 0.1374, 0.0639, 0.7129], ["Be", 0.9486, 0.5535, 0.9316], ["O", 0.2333, 0.678, 0.9812], ["Si", 0.6122, 0.408, 0.9459], ["O", 0.6931, 0.5121, 0.9766], ["Si", 0.8157, 0.8181, 0.1112], ["Si", 0.9765, 0.3162, 0.594], ["O", 0.8237, 0.2757, 0.1479]]}, "structure_after_r2scan": {"lattice_angstrom": [[12.01, 0.028, 0.19], [0.028, 12.032, 0.162], [0.19, 0.162, 11.886]], "sites_fractional": [["Be", 0.0752, 0.8748, 0.4674], ["Si", 0.1234, 0.681, 0.0618], ["O", 0.381, 0.2893, 0.5718], ["O", 0.3229, 0.3429, 0.9924], ["Si", 0.1428, 0.6915, 0.6257], ["Be", 0.9968, 0.3643, 0.3704], ["O", 0.6313, 0.8306, 0.5499], ["Si", 0.7329, 0.6422, 0.9646], ["O", 0.4694, 0.1569, 0.4253], ["O", 0.7682, 0.9255, 0.4025], ["O", 0.2921, 0.5149, 0.846], ["O", 0.273, 0.7446, 0.3226], ["Si", 0.0481, 0.0642, 0.6126], ["O", 0.9196, 0.4676, 0.1572], ["Be", 0.8474, 0.0694, 0.7176], ["O", 0.564, 0.2313, 0.6849], ["Be", 0.2481, 0.9974, 0.7085], ["O", 0.2722, 0.006, 0.0816], ["Si", 0.3605, 0.8464, 0.3323], ["O", 0.4945, 0.4621, 0.9092], ["O", 0.3285, 0.5452, 0.3616], ["O", 0.4616, 0.8072, 0.4102], ["Si", 0.5729, 0.5097, 0.5237], ["O", 0.0604, 0.8467, 0.3481], ["O", 0.7245, 0.8918, 0.1814], ["O", 0.9238, 0.8228, 0.1857], ["O", 0.4107, 0.1083, 0.2241], ["O", 0.303, 0.9145, 0.7875], ["Si", 0.4043, 0.8342, 0.7596], ["O", 0.5811, 0.2479, 0.2564], ["O", 0.8045, 0.0803, 0.2536], ["Si", 0.9647, 0.1041, 0.9373], ["O", 0.8666, 0.3644, 0.3531], ["O", 0.5995, 0.1281, 0.8762], ["O", 0.1485, 0.2986, 0.8855], ["Be", 0.8155, 0.4193, 0.4798], ["Si", 0.2724, 0.6478, 0.8505], ["O", 0.8654, 0.8457, 0.9802], ["O", 0.0432, 0.3956, 0.4944], ["Si", 0.5875, 0.3667, 0.1887], ["O", 0.7656, 0.1594, 0.7279], ["O", 0.8959, 0.0279, 0.8476], ["Si", 0.4144, 0.4461, 0.3365], ["Si", 0.6348, 0.855, 0.8623], ["Si", 0.0572, 0.461, 0.1696], ["O", 0.012, 0.1879, 0.5688], ["O", 0.9311, 0.998, 0.6413], ["Si", 0.5175, 0.1351, 0.2996], ["O", 0.0302, 0.3484, 0.7109], ["Si", 0.7991, 0.1445, 0.1338], ["O", 0.7504, 0.71, 0.4108], ["Si", 0.7548, 0.817, 0.4877], ["O", 0.6808, 0.1196, 0.0782], ["O", 0.25, 0.161, 0.4443], ["O", 0.4263, 0.8046, 0.6285], ["O", 0.8504, 0.3442, 0.5774], ["O", 0.073, 0.8056, 0.5881], ["O", 0.5154, 0.4508, 0.421], ["Si", 0.3616, 0.2349, 0.4523], ["O", 0.6483, 0.7257, 0.9008], ["Be", 0.9459, 0.8434, 0.6469], ["O", 0.9518, 0.2253, 0.8822], ["O", 0.1217, 0.4028, 0.0672], ["O", 0.7008, 0.4309, 0.2246], ["Si", 0.0254, 0.3354, 0.8459], ["Be", 0.9412, 0.7318, 0.8988], ["O", 0.481, 0.0293, 0.0389], ["Si", 0.0479, 0.867, 0.216], ["Si", 0.8607, 0.8979, 0.8521], ["O", 0.67, 0.3325, 0.8459], ["O", 0.2462, 0.6746, 0.5344], ["O", 0.9001, 0.545, 0.4619], ["O", 0.9501, 0.8166, 0.7909], ["O", 0.0845, 0.0497, 0.9623], ["O", 0.288, 0.949, 0.3825], ["O", 0.0209, 0.6627, 0.9744], ["O", 0.5224, 0.8818, 0.8027], ["O", 0.5982, 0.0276, 0.3017], ["O", 0.3906, 0.3317, 0.7791], ["O", 0.386, 0.714, 0.8252], ["O", 0.1819, 0.6852, 0.7545], ["O", 0.1087, 0.0023, 0.499], ["O", 0.5336, 0.6366, 0.5338], ["Si", 0.2484, 0.0304, 0.4809], ["O", 0.76, 0.6948, 0.0874], ["Si", 0.1503, 0.0605, 0.0809], ["Si", 0.7231, 0.9769, 0.288], ["Si", 0.8281, 0.3854, 0.2218], ["O", 0.1141, 0.5903, 0.3973], ["O", 0.9747, 0.4442, 0.8986], ["O", 0.309, 0.0099, 0.5938], ["Si", 0.6037, 0.0566, 0.9912], ["Si", 0.241, 0.6382, 0.4022], ["O", 0.0748, 0.9978, 0.1798], ["O", 0.5971, 0.3394, 0.0571], ["O", 0.8506, 0.6356, 0.892], ["O", 0.707, 0.5003, 0.4945], ["O", 0.3484, 0.3309, 0.3563], ["O", 0.0576, 0.5869, 0.6116], ["O", 0.6543, 0.9331, 0.969], ["O", 0.8521, 0.8078, 0.5754], ["O", 0.8937, 0.0921, 0.0526], ["Si", 0.4675, 0.3228, 0.6661], ["Si", 0.3914, 0.0067, 0.1394], ["O", 0.4777, 0.4437, 0.2134], ["O", 0.1253, 0.7974, 0.1256], ["Si", 0.514, 0.7706, 0.5309], ["O", 0.1062, 0.5866, 0.1599], ["Si", 0.3732, 0.4135, 0.8828], ["O", 0.0792, 0.3908, 0.2811], ["Si", 0.0287, 0.5367, 0.4916], ["Si", 0.6552, 0.2132, 0.7816], ["Si", 0.1938, 0.3056, 0.012], ["Be", 0.7847, 0.6008, 0.4533], ["O", 0.1704, 0.194, 0.0894], ["O", 0.5305, 0.4402, 0.6354], ["O", 0.4059, 0.8889, 0.2086], ["O", 0.7464, 0.8913, 0.7859], ["O", 0.1307, 0.0549, 0.7129], ["Be", 0.9503, 0.5572, 0.9308], ["O", 0.2312, 0.6734, 0.9786], ["Si", 0.6142, 0.4112, 0.9413], ["O", 0.6896, 0.517, 0.972], ["Si", 0.8137, 0.8149, 0.1147], ["Si", 0.9763, 0.3143, 0.5964], ["O", 0.8278, 0.2728, 0.1503]]}, "run_times": ["r²SCAN and HSE06 on the channel's crystal in our DFT code (8 atoms): 46 s on 16 vCPUs (Intel Xeon).", "melt, quench and vibrations of the glass with PET-MAD, 6 runs (126 atoms): 2,245 to 2,468 s each on 4 vCPUs (AMD EPYC).", "r²SCAN relaxation of the glass in our DFT code, 6 runs (126 atoms): 110 to 371 s each on 16 vCPUs (AMD EPYC).", "levels of the glass in our DFT code, once with HSE06 and twice with dielectric-dependent PBE0, 6 runs (126 atoms): 200 to 376 s each on 16 vCPUs (AMD EPYC, Intel Xeon).", "melt and quench of the insulator on the channel with PET-MAD, 10 runs (254 atoms): 1,290 to 2,238 s each on 16 vCPUs (AMD EPYC).", "r²SCAN relaxation of the stack in our DFT code, 10 runs (254 atoms): 212 to 750 s each on 16 vCPUs (AMD EPYC, Intel Xeon)."]}